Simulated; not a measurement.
{"formula": "Ca2MgO3", "space_group": "Immm", "property": "Seebeck coefficient against doping and temperature", "of": {"carriers": "holes"}, "method": {"name": "Boltzmann equation at a constant relaxation time, on HSE06's bands with spin–orbit coupling, as our own script fitted them to its levels and r²SCAN's", "program": "The DFT code and BoltzTraP2 26.3.1", "known_error": "In our only tests with gaps over 1 eV in r²SCAN, on three oxides and TiCoSb, whose gaps reach 2.2 eV, it fell short of all 14 measured coefficients, typically by a third."}, "notes": ["BoltzTraP2 interpolated the bands from 271 k-points that symmetry leaves distinct, and misses further points near the edges by about 1 meV.", "Each mass is that of one parabolic band with as many holes and the same conductivity or Seebeck coefficient.", "The values without an axis are for grains of all orientations side by side.", "While one sign of carrier conducts, the coefficient depends on how the relaxation time changes with energy, and not on its length. The second set of values has scattering in proportion to the density of states, which in doped crystals missed measurements by more, nearly always falling short, and sometimes had the wrong sign.", "Doping only moves the Fermi level in the static crystal's bands, which is crude at 10²¹ per cm³. Phonon drag and polarons are left out, and whether the crystal can be so doped or so heated isn't calculated.", "The remaining notes are on the crystal's structure and ground state.", "The gap in r²SCAN is typically 20 to 30% too narrow, by our tests."], "values": {"net_doping_per_cm3": [1e+18, 1e+19, 1e+20, 1e+21], "seebeck_coefficient_microvolt_per_K": {"300 K": [580, 384, 211, 95], "600 K": [722, 524, 331, 165], "900 K": [795, 597, 400, 217]}, "seebeck_coefficient_with_scattering_by_density_of_states_microvolt_per_K": {"300 K": [476, 281, 112, 43], "600 K": [609, 412, 223, 87], "900 K": [689, 491, 297, 129]}, "seebeck_coefficient_by_axis_microvolt_per_K": {"a": {"300 K": [621, 425, 247, 107], "600 K": [750, 552, 357, 178], "900 K": [812, 614, 417, 228]}, "b": {"300 K": [554, 359, 186, 83], "600 K": [696, 498, 307, 151], "900 K": [777, 579, 383, 206]}, "c": {"300 K": [620, 423, 240, 102], "600 K": [742, 544, 349, 174], "900 K": [806, 608, 411, 223]}}, "conductivity_over_relaxation_time_1e18_per_ohm_m_s": {"300 K": [0.02, 0.2, 1.8, 15], "600 K": [0.016, 0.16, 1.5, 14], "900 K": [0.013, 0.13, 1.3, 12]}, "conductivity_over_relaxation_time_by_axis_1e18_per_ohm_m_s": {"a": {"300 K": [0.011, 0.11, 1.1, 13], "600 K": [0.012, 0.12, 1.2, 12], "900 K": [0.011, 0.11, 1.1, 11]}, "b": {"300 K": [0.036, 0.36, 3.0, 19], "600 K": [0.023, 0.23, 2.2, 18], "900 K": [0.018, 0.18, 1.7, 15]}, "c": {"300 K": [0.012, 0.12, 1.2, 12], "600 K": [0.012, 0.12, 1.2, 12], "900 K": [0.011, 0.11, 1.1, 11]}}, "fermi_level_below_the_valence_band_top_eV": {"300 K": [-0.1, -0.04, 0.02, 0.14], "600 K": [-0.29, -0.17, -0.04, 0.11], "900 K": [-0.5, -0.32, -0.14, 0.06]}, "conductivity_mass_in_electron_masses": {"300 K": [1.4, 1.4, 1.6, 1.9], "600 K": [1.8, 1.8, 1.8, 2.0], "900 K": [2.1, 2.1, 2.1, 2.3]}, "seebeck_mass_in_electron_masses": {"300 K": [2.0, 2.0, 2.3, 3.4], "600 K": [2.9, 2.9, 3.0, 3.5], "900 K": [3.4, 3.4, 3.5, 3.7]}, "highest_power_factor_over_relaxation_time_1e10_W_per_m_K2_s": {"300 K": 13, "600 K": 38, "900 K": 59}, "doping_at_that_power_factor_per_cm3": {"300 K": 1e+21, "600 K": 1e+21, "900 K": 1e+21}, "seebeck_coefficient_at_that_power_factor_microvolt_per_K": {"300 K": 95, "600 K": 165, "900 K": 217}, "with_a_coefficient_of_at_least_100_microvolt_per_K": {"highest_power_factor_over_relaxation_time_1e10_W_per_m_K2_s": {"300 K": 13}, "doping_at_that_power_factor_per_cm3": {"300 K": 9e+20}, "seebeck_coefficient_at_that_power_factor_microvolt_per_K": {"300 K": 100}}, "gap_of_these_bands_eV": 5.85}, "structure": {"cell": {"a": 3.237, "b": 4.675, "c": 9.793}, "sites": [["Ca", "4i", 0, 0, 0.3343], ["Mg", "2a", 0, 0, 0], ["O", "2d", 0.5, 0, 0.5], ["O", "4j", 0.5, 0, 0.1514]], "relaxed_in": "r²SCAN", "starting_structure": "a calculated one from the Alexandria database"}, "ground_state": {"method": "r²SCAN", "program": "dft", "energy_above_hull_meV_per_atom": 94, "magnetic_order": "none"}, "notes_on_the_results": {"notes": ["The bands are r²SCAN's, corrected by a fit to HSE06's own levels at 69 k-points. Near the edges the fit misses a point that is left out of it by about 3 meV, on average.", "The bands have a gap of 5.85 eV, against a gap of 4.75 eV in r²SCAN with spin–orbit coupling.", "Within 0.3 eV of their top, the valence bands have maxima at Γ (one valley), at Γ (one valley, 0.04 eV lower) and at Γ (one valley, 0.10 eV lower).", "The highest power factor is sought among the dopings of 10¹⁷ to 10²¹ per cm³ that give the coefficient the carriers' own sign, and leave the Fermi level within 0.5 eV of the gap. At 300, 600 and 900 K it is still rising at one of those limits. At 300 K its coefficient is under 100 μV/K in size, so the carriers' own conduction of heat would leave a poor thermoelectric."]}, "run_times": {"this_property": ["r²SCAN+SOC single point with band energies, 2 runs (6 atoms, 128 k-points): 8 s (bands at 93 k-points) and 8 s (bands at 159 k-points) on 16 vCPUs (AMD EPYC).", "r²SCAN+SOC single point with band energies, 3 runs (6 atoms, 128 k-points): from 20 s (bands at 21 k-points) to 25 s (bands at 49 k-points) on 4 vCPUs (Intel Xeon), summing to 69 s.", "Gaussian-process model of a hybrid's correction to the bands, 3 runs: 2 to 3 s each on 4 vCPUs (AMD EPYC), summing to 7 s.", "HSE06+SOC single point with band energies, 2 runs (6 atoms, 72 k-points, light settings): 20 s (bands at 28 k-points) and 45 s (bands at 20 k-points) on 16 vCPUs.", "BoltzTraP2, band interpolation and Boltzmann transport (6 atoms, 8 bands, 271 irreducible k-points): 11 s on 4 vCPUs (AMD EPYC).", "BoltzTraP2, band interpolation and search for valleys (6 atoms, 8 bands, 271 irreducible k-points): 5 s on 4 vCPUs (AMD EPYC).", "Together these used 28 vCPU-minutes."]}}